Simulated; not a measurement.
{"formula": "MnCu3Au4", "space_group": "Pmma", "property": "plasma frequency and Fermi velocity", "method": {"name": "r²SCAN", "program": "The DFT code and BoltzTraP2 26.3.1", "known_error": "In our tests on 28 metals, its plasma frequencies missed the measured ones by 13% in the median and were mostly too high, most of all in the magnets Fe and FeSn, at 1.7 and 2.6 times the measured."}, "notes": ["BoltzTraP2 interpolated the bands from 2616 irreducible k-points. The sums over the Fermi surface are at 300 K, without spin–orbit coupling. The plasma frequency is Drude's, unscreened. All electrons are taken to have one mean free path λ, which isn't calculated. Correlations that make electrons heavier are left out.", "These are the figures of the magnetic order that is given, and can change much with that order.", "The remaining notes are on the crystal's structure and ground state.", "r²SCAN can give a metal moments that are too large, or that the real one lacks, and can choose the wrong order."], "caution": "The crystal's structure or ground state is in some doubt; see the notes after the results.", "values": {"plasma_frequency_eV": 6.33, "rms_fermi_velocity_1e5_m_per_s": 9.04, "resistivity_times_mean_free_path_1e-16_ohm_m2": 12.3, "lowest_plasma_frequency_eV": 6.16, "highest_plasma_frequency_eV": 6.44, "resistivity_times_mean_free_path_along_best_axis_1e-16_ohm_m2": 11.3, "resistivity_times_mean_free_path_along_worst_axis_1e-16_ohm_m2": 13.3, "spin_polarisation_of_current_percent": 49}, "structure": {"cell": {"a": 9.019, "b": 5.757, "c": 4.62}, "sites": [["Mn", "2a", 0, 0, 0], ["Cu", "2b", 0, 0.5, 0], ["Cu", "2e", 0.25, 0, 0.3884], ["Cu", "2f", 0.25, 0.5, 0.3865], ["Au", "4h", 0, 0.254, 0.5], ["Au", "4k", 0.25, 0.2539, 0.8952]], "relaxed_in": "r²SCAN", "starting_structure": "a calculated one from the Alexandria database"}, "ground_state": {"method": "r²SCAN", "program": "dft", "energy_above_hull_meV_per_atom": 20, "magnetic_order": "ferromagnetic", "kind_of_order_is_decided_in_this_method": false}, "notes_on_the_results": {"notes": ["The plasma frequency is 6.44 eV along c, 6.36 along b and 6.16 along a, with a root mean square of 6.33.", "The resistivity times λ is 11.3 × 10⁻¹⁶ Ω m² along c, 12.5 along b and 13.3 along a, with a harmonic mean of 12.3.", "The mean plasma frequency is 5.46 eV for the majority spin and 3.20 eV for the minority spin, which add in squares. In these sums the two spins have 0.14 and 0.14 states per eV and atom, with root-mean-square velocities of 11.1 and 6.39 × 10⁵ m/s. With one relaxation time, the current's spin polarisation is 49%, in favour of the majority spin.", "The remaining notes are on the crystal's structure and ground state.", "The magnetic order is undecided, since the lowest states are too close to rank with confidence."]}, "run_times": {"this_property": ["r²SCAN single point with band energies, 26 runs (16 atoms, 384 k-points, spin-polarised): from 39 s (bands at 160 k-points) to 2.7 min (bands at 262 k-points) on 16 vCPUs, summing to 41 min.", "BoltzTraP2, band interpolation and Boltzmann transport, 5 runs (16 atoms): from 23 s (15 bands, 150 irreducible k-points) to 75 s (16 bands, 2,616 irreducible k-points) on 4 vCPUs (AMD EPYC), summing to 3.2 min.", "Together these used 11 vCPU-hours."]}}